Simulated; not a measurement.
{"formula": "LiYAuGa", "space_group": "F-43m", "property": "spin–orbit splittings at the band edges", "method": {"name": "r²SCAN with spin–orbit coupling", "program": "dft", "known_error": "In our tests on 11 semiconductors with no atom heavier than tellurium, r²SCAN's split-off energies were typically 5% under the measured ones (in Carrier and Wei, arXiv:cond-mat/0403409), while its gaps are usually too narrow, and its spin splittings have had only one test against measurement (Sakano et al., arXiv:1205.3005)."}, "notes": ["The bands, and so the gap, were made self-consistent with spin–orbit coupling, with no atom moved.", "Coordinates of k are in the reciprocal axes of the conventional cell.", "The remaining notes are on the crystal's structure and ground state.", "In an intermetallic compound, boride, carbide or silicide of a transition metal, the gap in r²SCAN can be too wide as well as too narrow."], "structure": {"cell": {"a": 6.633}, "sites": [["Li", "4a", 0, 0, 0], ["Y", "4c", 0.25, 0.25, 0.25], ["Au", "4b", 0.5, 0.5, 0.5], ["Ga", "4d", 0.75, 0.75, 0.75]], "relaxed_in": "r²SCAN", "starting_structure": "a calculated one from the Open Quantum Materials Database"}, "values": {"r²SCAN_gap_without_the_coupling_eV": 0.36, "r²SCAN_gap_with_the_coupling_eV": 0.38, "valence_top_at": "near k = (0.26, 0.26, 0)", "conduction_bottom_at": "X", "valence_spin_splitting_meV": 41, "conduction_spin_splitting_meV": 0, "conduction_spin_splitting_coefficient_α_eV_Å": 0.05}, "ground_state": {"method": "r²SCAN", "program": "dft", "energy_above_hull_meV_per_atom": 44, "magnetic_order": "none"}, "notes_on_the_results": {"notes": ["Without the coupling, neither edge is a threefold level that lies clear of the other bands, so no split-off energy is given.", "Spins at the valence edge: the band's two branches lie 41 meV apart. The edge is a valley away from the k-points at which time reversal makes them meet, so it has no linear coefficient.", "Spins at the conduction edge: the band's two branches lie within 1 meV of each other. Near X they part by 2αk, with a linear coefficient α of 0.05 eV Å across [1 0 0] and next to nothing along it. The spins turn the opposite way to k as k goes round the point, in Dresselhaus's pattern. Their component along any one axis makes up at most 50% of their squared length, with each direction of k weighted by its splitting squared. The points that are equivalent to it, or nearly, have other axes, and over them all the share is 33%. Rashba's pattern makes up 0% of the spins' squared length, with the same weights."]}, "run_times": {"this_property": ["r²SCAN+SOC single point with band energies (4 atoms, 6×6×6 k-mesh, with a search for the band edges over many further k-points): 14 s on 4 vCPUs (Intel Xeon)."]}}